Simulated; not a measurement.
{"property": "hyperfine couplings of a paramagnetic defect, as ESR and ENDOR would see them", "host": "cubic BN", "formula": "BN", "defect": "O on a site of N next to Si on a site of B", "symbol": "O_N–Si_B", "charge": 1, "spin_S": "1/2", "method": "Every coupling is calculated by DFT, and not measured, in the plane-wave PAW program VASP 6.6.1 (a patched build), with the tensors as in Szász, Hornos, Marsman and Gali (Phys. Rev. B 88, 075202). Each is under its method's name: the screened hybrid HSE06; DD-PBE0, an unscreened hybrid with a share of 1/ε∞ = 0.224 of exact exchange (with ε∞ from r²SCAN in our DFT code); the meta-GGA r²SCAN; or the GGA PBEsol. With less exact exchange a trapped carrier tends to spread further. The cell has 216 sites, on r²SCAN's lattice from our DFT code, with the Γ point alone, a cutoff of 400 eV and the PAW files B, N, O and Si_GW. The starting structure and the spin came from an earlier search over sites, shapes and spins, in r²SCAN and HSE06 in our DFT code. HSE06 relaxed it at that spin, aiming at forces under 0.05 eV/Å. Each method was then made self-consistent at that one structure and spin, from HSE06's orbitals. The contact term includes VASP's perturbative term for the core's polarisation at B, N and O, which VASP finds with a GGA's potential in every method. It leaves out the frozen core's polarisation at Si. The calculation is scalar-relativistic, with no spin–orbit coupling, and so has no g shift and no orbital term. It has no vibrations either. Nuclear spins, moments and abundances are from EasySpin's table, after Stone (IAEA INDC(NDS)-0658 and 0650).", "lab_check": "For nuclei other than transition-metal guests' own, the method passed its check against 73 measured couplings of 45 centres: HSE06's median error in a coupling's size was 7%, with 65 within 30%. DD-PBE0's was 7%, r²SCAN's 10% and PBEsol's 19%. HSE06's median error in 16 measured quadrupole couplings' sizes was 8%, and 58 of 71 centres had the point group of their source's model. Signs weren't checked, and many of the measured values were read from abstracts or from others' tables. Another 8 measured centres have no finished calculation.", "known_error": "In tests in HSE06 on a few centres, the largest coupling of the atom with the most spin changed by up to 7% in a cell twice as large (5 centres, in SiC, AlN, Si₃N₄ and HfO₂), by up to 3% with a higher cutoff and finer grids (9 centres), and by under 1% when relaxed further (10). In the first two of those tests, weaker couplings changed by up to 11% and 6%. All of those were at the Γ point. For five more centres in smaller cells of InGaZnO₄, In₂O₃ and ZnO, three of them at a mean-value point, the higher cutoff and finer grids changed none by over 4%. In narrower gaps the spin reaches further, and the errors are larger: for Se⁺ in Si, in PBEsol, 512 sites on a mesh changed the nearest Si's coupling by about 20%, and a weaker one by over a factor of two. Each PAW file was tested on a few small radicals or free ions, against all-electron X2C in PySCF in the same functional, with the coupling's operator by our own code. Each isotope below has VASP's error in a for the worst test with s-like spin, and for the worst with pure p or d spin, whose a comes from polarisation alone, where there was such a test. Those errors are percentages of the all-electron HSE06 value, and a positive one lies on the side away from zero. With p or d spin, much of r²SCAN's and PBEsol's difference from HSE06 in a is this error in the core's treatment, so b and the atoms' spins compare the functionals more fairly. The field gradients weren't tested in that way. Quadrupole couplings of B, Zn, Ga, Ge and In may be somewhat off. Searching 61 defects again, with three times the random moves, found a lower state at 7 of their 183 stable charges (4%).", "definitions": "Couplings are for H = S·A·I, with the state's whole spin S, and include the sign of the isotope's magnetic moment. The isotropic part a is the contact term. The axial part b is half of the dipolar principal value of largest size, so an axial tensor has a + 2b along its axis and a − b across it. At g = 2, 28.0 MHz splits a line by 1 mT. Vzz is the electric field gradient's principal value of largest size, and η is |Vxx − Vyy|/|Vzz|. In the methods other than HSE06, b and Vzz are from the principal values whose axes lie nearest to HSE06's. An atom's spin is the net spin, in electrons, of all the space that is nearer to it than to any other atom, so a vacancy's is shared among its neighbours. The parts by angular momentum are those within its PAW sphere, which misses much of a diffuse orbital and can take in some of a neighbour's. Places are in Å from the defect's middle. They and the axes are in the Cartesian frame of the primitive cell below. A small v is a vacancy.", "notes": ["In the search this charge was never the lowest, at any Fermi level in the gap, so it would be seen only out of equilibrium, as after light or irradiation."], "structure_in_HSE06": {"in_words": "One O lies 0.37 Å from a 4-fold site of N, with 2 B at 1.51 Å and 1 Si at 1.66 Å. One Si lies on a 4-fold site of B, with 1 O at 1.66 Å and 3 N at 1.69 to 1.75 Å. Those two atoms are 1.66 Å apart.", "atoms_as_element_x_y_z_spin": ["O -0.38 -0.64 0.38 0.12", "Si 0.38 0.64 -0.38 0.16", "B 0.53 -1.32 1.37 0.01", "B -1.37 -1.32 -0.53 0.01", "N 1.45 1.60 0.51 0.02", "N -0.51 1.60 -1.45 0.02", "N 1.41 -0.32 -1.41 0.00", "B -1.41 0.84 1.41 0.36"]}, "spin_on_all_atoms_by_element": {"HSE06": {"B": 0.55, "N": 0.16, "O": 0.12, "Si": 0.16}, "DD-PBE0": {"B": 0.55, "N": 0.17, "O": 0.12, "Si": 0.16}, "r²SCAN": {"B": 0.56, "N": 0.15, "O": 0.12, "Si": 0.16}, "PBEsol": {"B": 0.55, "N": 0.19, "O": 0.11, "Si": 0.15}}, "isotopes": {"¹⁷O": {"I": "5/2", "γ/2π_MHz/T": -5.774, "Q_barn": -0.0256, "natural_abundance_percent": 0.038, "tests_on_radicals": {"with s-like spin": {"all_electron_a_in_HSE06_MHz": -275, "VASP's_error_percent": {"HSE06": 3, "r²SCAN": 15, "PBEsol": 6}}, "with pure p spin": {"all_electron_a_in_HSE06_MHz": -58.8, "VASP's_error_percent": {"HSE06": 5, "r²SCAN": 69, "PBEsol": 19}}, "VASP's_error_in_b_in_HSE06_percent": 2}}, "²⁹Si": {"I": "1/2", "γ/2π_MHz/T": -8.465, "natural_abundance_percent": 4.6832, "tests_on_radicals": {"with s-like spin": {"all_electron_a_in_HSE06_MHz": -416, "VASP's_error_percent": {"HSE06": 1, "r²SCAN": -5, "PBEsol": 2}}, "with pure p spin": {"all_electron_a_in_HSE06_MHz": -145, "VASP's_error_percent": {"HSE06": 3, "r²SCAN": -15, "PBEsol": 8}}, "VASP's_error_in_b_in_HSE06_percent": -1}}, "¹¹B": {"I": "3/2", "γ/2π_MHz/T": 13.663, "Q_barn": 0.04059, "natural_abundance_percent": 80.1, "tests_on_radicals": {"with s-like spin": {"all_electron_a_in_HSE06_MHz": 375, "VASP's_error_percent": {"HSE06": 1, "r²SCAN": 2, "PBEsol": 4}}, "with pure p spin": {"all_electron_a_in_HSE06_MHz": -22.0, "VASP's_error_percent": {"HSE06": 99, "r²SCAN": -81, "PBEsol": 5}}, "VASP's_error_in_b_in_HSE06_percent": 2}}, "¹⁴N": {"I": "1", "γ/2π_MHz/T": 3.078, "Q_barn": 0.02044, "natural_abundance_percent": 99.632, "tests_on_radicals": {"with s-like spin": {"all_electron_a_in_HSE06_MHz": 127, "VASP's_error_percent": {"HSE06": 2, "r²SCAN": 13, "PBEsol": 5}}, "with pure p spin": {"all_electron_a_in_HSE06_MHz": 26.2, "VASP's_error_percent": {"HSE06": 6, "r²SCAN": 67, "PBEsol": 22}}, "VASP's_error_in_b_in_HSE06_percent": 3}}}, "about_the_shells": "No symmetry was imposed on the runs. The approximate point group has those of the crystal's operations that keep the nearby atoms within 0.07 Å (0.2 Å in a flexible network, if its bonds match), and the main spins and their couplings within 15%, in HSE06 or on a mesh if one was run. Spins and tensors are averaged over it, since the supercell and its k-point often have less symmetry than the defect. Where they split like nuclei by more than that, the group found is too low. A shell is the nuclei of one element that lie about as far from the defect's middle and whose principal values match within about 5% of the largest, by symmetry or by chance. Its values are their mean, and its place, neighbours and axis are those of one of them. Only the defect's own atoms, those with the most spin and the most strongly coupled are given, and none that lies nearly as close to the defect's image in the next cell. The values are for one frozen structure, whose spin can be gathered on fewer atoms than ESR finds. A real centre that hops or tunnels between like distortions shows their average, and one on another of the host's sites may differ.", "approximate_point_group": "Cs", "shells": [{"nucleus": "¹⁷O", "count": 1, "role": "the defect's own", "place_Å": "-0.38 -0.64 0.38", "from_the_nearest_atom_with_the_most_spin_Å": 2.09, "neighbours": "2 B at 1.51 Å and 1 Si at 1.66 Å", "spin_on_each_atom": {"HSE06": 0.122, "DD-PBE0": 0.122, "r²SCAN": 0.12, "PBEsol": 0.111}, "spin_in_its_sphere_in_HSE06": {"s": 0.026, "p": 0.072}, "isotropic_a_MHz": {"HSE06": -262, "DD-PBE0": -261, "r²SCAN": -258, "PBEsol": -248}, "core's_part_of_a_in_HSE06_MHz": 9.05, "axial_b_MHz": {"HSE06": -17.0, "DD-PBE0": -16.9, "r²SCAN": -17.2, "PBEsol": -14.5}, "principal_values_in_HSE06_MHz": [-296, -246, -245], "axis_of_b_in_HSE06": "-0.30 0.91 0.30", "quadrupole_coupling_eQVzz/h_MHz": {"HSE06": 6.11, "DD-PBE0": 6.09, "r²SCAN": 5.96, "PBEsol": 5.49}, "η_in_HSE06": 0.49}, {"nucleus": "²⁹Si", "count": 1, "role": "the defect's own", "place_Å": "0.38 0.64 -0.38", "from_the_nearest_atom_with_the_most_spin_Å": 2.54, "neighbours": "1 O at 1.66 Å and 3 N at 1.69 to 1.75 Å", "spin_on_each_atom": {"HSE06": 0.163, "DD-PBE0": 0.163, "r²SCAN": 0.162, "PBEsol": 0.149}, "spin_in_its_sphere_in_HSE06": {"s": 0.013, "p": 0.049, "d": 0.026}, "isotropic_a_MHz": {"HSE06": -120, "DD-PBE0": -120, "r²SCAN": -127, "PBEsol": -117}, "axial_b_MHz": {"HSE06": -19.2, "DD-PBE0": -19.2, "r²SCAN": -19.4, "PBEsol": -18.0}, "principal_values_in_HSE06_MHz": [-158, -101, -100], "axis_of_b_in_HSE06": "0.69 -0.19 -0.69"}, {"nucleus": "¹¹B", "count": 1, "role": "the one with the most spin in HSE06", "place_Å": "-1.41 0.84 1.41", "neighbours": "3 N at 1.51 to 1.56 Å", "spin_on_each_atom": {"HSE06": 0.364, "DD-PBE0": 0.362, "r²SCAN": 0.366, "PBEsol": 0.313}, "spin_in_its_sphere_in_HSE06": {"s": 0.026, "p": 0.208}, "isotropic_a_MHz": {"HSE06": 90.8, "DD-PBE0": 89.8, "r²SCAN": 120, "PBEsol": 66.3}, "core's_part_of_a_in_HSE06_MHz": -40.0, "axial_b_MHz": {"HSE06": 28.2, "DD-PBE0": 28.2, "r²SCAN": 29.1, "PBEsol": 24.6}, "principal_values_in_HSE06_MHz": [147, 64.2, 60.9], "axis_of_b_in_HSE06": "0.63 -0.44 -0.63", "quadrupole_coupling_eQVzz/h_MHz": {"HSE06": 1.27, "DD-PBE0": 1.26, "r²SCAN": 1.19, "PBEsol": 1.39}, "η_in_HSE06": 0.44}, {"nucleus": "¹¹B", "count": 2, "place_Å": "-1.34 2.47 3.17", "from_the_nearest_atom_with_the_most_spin_Å": 2.39, "neighbours": "4 N at 1.55 to 1.57 Å", "spin_on_each_atom": {"HSE06": 0.02, "DD-PBE0": 0.02, "r²SCAN": 0.021, "PBEsol": 0.02}, "spin_in_its_sphere_in_HSE06": {"s": 0.003, "p": 0.01}, "isotropic_a_MHz": {"HSE06": 16.8, "DD-PBE0": 16.7, "r²SCAN": 18.5, "PBEsol": 14.3}, "core's_part_of_a_in_HSE06_MHz": -1.47, "axial_b_MHz": {"HSE06": 1.9, "DD-PBE0": 1.9, "r²SCAN": 1.99, "PBEsol": 1.68}, "principal_values_in_HSE06_MHz": [20.6, 15.3, 14.5], "axis_of_b_in_HSE06": "0.72 -0.55 -0.42", "quadrupole_coupling_eQVzz/h_MHz": {"HSE06": -0.21, "DD-PBE0": -0.21, "r²SCAN": -0.22, "PBEsol": -0.23}, "η_in_HSE06": 0.92}, {"nucleus": "¹¹B", "count": 2, "place_Å": "0.48 2.49 1.38", "from_the_nearest_atom_with_the_most_spin_Å": 2.51, "neighbours": "4 N at 1.53 to 1.57 Å", "spin_on_each_atom": {"HSE06": 0.018, "DD-PBE0": 0.018, "r²SCAN": 0.016, "PBEsol": 0.018}, "spin_in_its_sphere_in_HSE06": {"s": 0.002, "p": 0.002}, "isotropic_a_MHz": {"HSE06": 11.4, "DD-PBE0": 11.3, "r²SCAN": 12.5, "PBEsol": 9.47}, "core's_part_of_a_in_HSE06_MHz": 0.0, "axial_b_MHz": {"HSE06": 0.95, "DD-PBE0": 0.94, "r²SCAN": 0.84, "PBEsol": 0.79}, "principal_values_in_HSE06_MHz": [13.3, 10.9, 9.91], "axis_of_b_in_HSE06": "0.44 0.88 0.16", "quadrupole_coupling_eQVzz/h_MHz": {"HSE06": 0.49, "DD-PBE0": 0.49, "r²SCAN": 0.5, "PBEsol": 0.47}, "η_in_HSE06": 0.84}, {"nucleus": "¹⁴N", "count": 2, "place_Å": "-0.42 1.59 2.27", "from_the_nearest_atom_with_the_most_spin_Å": 1.51, "neighbours": "4 B at 1.51 to 1.57 Å", "spin_on_each_atom": {"HSE06": 0.034, "DD-PBE0": 0.034, "r²SCAN": 0.031, "PBEsol": 0.033}, "spin_in_its_sphere_in_HSE06": {"s": 0.002, "p": 0.009}, "isotropic_a_MHz": {"HSE06": 5.88, "DD-PBE0": 5.75, "r²SCAN": 7.39, "PBEsol": 3.68}, "core's_part_of_a_in_HSE06_MHz": -0.8, "axial_b_MHz": {"HSE06": 1.76, "DD-PBE0": 1.75, "r²SCAN": 1.81, "PBEsol": 1.62}, "principal_values_in_HSE06_MHz": [9.4, 4.16, 4.09], "axis_of_b_in_HSE06": "-0.17 0.47 0.87", "quadrupole_coupling_eQVzz/h_MHz": {"HSE06": 0.29, "DD-PBE0": 0.29, "r²SCAN": 0.29, "PBEsol": 0.24}, "η_in_HSE06": 0.24}, {"nucleus": "¹⁴N", "count": 2, "place_Å": "1.45 1.60 0.51", "from_the_nearest_atom_with_the_most_spin_Å": 3.09, "neighbours": "3 B at 1.56 to 1.57 Å and 1 Si at 1.69 Å", "spin_on_each_atom": {"HSE06": 0.022, "DD-PBE0": 0.022, "r²SCAN": 0.022, "PBEsol": 0.021}, "spin_in_its_sphere_in_HSE06": {"s": 0.002, "p": 0.008}, "isotropic_a_MHz": {"HSE06": 6.3, "DD-PBE0": 6.26, "r²SCAN": 6.91, "PBEsol": 4.75}, "core's_part_of_a_in_HSE06_MHz": -0.64, "axial_b_MHz": {"HSE06": 1.1, "DD-PBE0": 1.1, "r²SCAN": 1.1, "PBEsol": 0.99}, "principal_values_in_HSE06_MHz": [8.49, 5.27, 5.13], "axis_of_b_in_HSE06": "0.90 0.41 0.15", "quadrupole_coupling_eQVzz/h_MHz": {"HSE06": -0.64, "DD-PBE0": -0.64, "r²SCAN": -0.67, "PBEsol": -0.63}, "η_in_HSE06": 0.14}, {"nucleus": "¹¹B", "count": 1, "place_Å": "-3.13 0.64 3.13", "from_the_nearest_atom_with_the_most_spin_Å": 2.44, "neighbours": "4 N at 1.56 to 1.58 Å", "spin_on_each_atom": {"HSE06": 0.005, "DD-PBE0": 0.005, "r²SCAN": 0.005, "PBEsol": 0.006}, "spin_in_its_sphere_in_HSE06": {"s": 0.001, "p": 0.001}, "isotropic_a_MHz": {"HSE06": 4.93, "DD-PBE0": 4.92, "r²SCAN": 5.09, "PBEsol": 4.46}, "core's_part_of_a_in_HSE06_MHz": -0.01, "axial_b_MHz": {"HSE06": 0.52, "DD-PBE0": 0.52, "r²SCAN": 0.46, "PBEsol": 0.47}, "principal_values_in_HSE06_MHz": [5.96, 4.73, 4.1], "axis_of_b_in_HSE06": "0.70 -0.09 -0.70", "quadrupole_coupling_eQVzz/h_MHz": {"HSE06": 0.23, "DD-PBE0": 0.23, "r²SCAN": 0.24, "PBEsol": 0.25}, "η_in_HSE06": 0.22}], "agreement_between_methods": {"about": "Each is against HSE06. The overlap is 1 − Σ|s − s′|/Σ(|s| + |s′|) over all atoms, and is 1 where their spins are the same. The counts and the mean are over the shells above that have a principal value of 5 MHz or more in HSE06, and the mean is of the changes' sizes, in the principal value whose axis lies nearest to that of HSE06's largest. DD-PBE0 has nearly HSE06's share of exact exchange in this host, so their agreement is little test.", "DD-PBE0": {"overlap_of_the_atoms'_spins": 1.0, "shells_with_the_same_sign_of_a": "8 of 8", "same_strongest_shell": true, "mean_change_in_the_largest_principal_value_percent": 1}, "r²SCAN": {"overlap_of_the_atoms'_spins": 0.98, "shells_with_the_same_sign_of_a": "8 of 8", "same_strongest_shell": true, "mean_change_in_the_largest_principal_value_percent": 9}, "PBEsol": {"overlap_of_the_atoms'_spins": 0.92, "shells_with_the_same_sign_of_a": "8 of 8", "same_strongest_shell": true, "mean_change_in_the_largest_principal_value_percent": 15}}, "host_crystal": {"space_group": "F-43m", "primitive_cell_Å": ["1.8049 -1.8049 0.0000", "-1.8049 0.0000 -1.8049", "1.8049 1.8049 0.0000"], "supercell_matrix": [[-3, 0, 3], [-3, 0, -3], [-3, -6, -3]], "nearest_image_Å": 10.8}, "run_times": ["a rough start in PBEsol or PBEsol+U, an HSE06 relaxation, and the couplings in HSE06 and then in the three other methods, in VASP (216 atoms): 1,557 s on 16 vCPUs (Intel Xeon)."]}